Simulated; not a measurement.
{"formula": "Au5As3", "space_group": "Amm2", "property": "relaxed structure and formation energy", "method": {"name": "r²SCAN", "program": "dft", "known_error": "On compounds other than oxides and halides in our tests, it missed measured formation enthalpies by 0.06 eV per atom and volumes by 1.6% on average. Its competing phases and elements may have used any of our builds. Put on one zero, their energies agreed within 0.13 meV per atom in nine of ten, but about one magnetic run in fifty ended in another state."}, "notes": ["DFT took every step of the relaxation. No distortion of lower symmetry was looked for, except any that an order of spins or orbitals brings, so the crystal may be unstable against one.", "The values with spin–orbit coupling rest on a further run, with no atom moved. All the others leave it out.", "The hull is built from a list of measured and predicted phases of these elements, in the same method. Most of those were relaxed by a learned potential and then loosely by DFT, which in a few left the potential's cell as it was.", "In our tests the cohesive energies of 22 transition metals missed by 0.4 eV per atom on average, and a compound carries its elements' errors in proportion.", "The states at the Fermi level are averaged over about 0.1 eV.", "A label such as Au1 counts that element's sites, in the structure's order.", "The formation energy is relative to fcc Au and black As (not its usual form).", "Our list of phases has no other structure of this formula, so none was compared."], "caution": "Some of these results are doubtful; see the notes after them.", "values": {"formation_energy_eV_per_atom": 0.065, "energy_above_hull_meV_per_atom": 95, "cohesive_energy_eV_per_atom": 3.15, "band_gap_eV": 0.0, "states_at_fermi_level_per_eV_per_atom": 0.27, "unenhanced_sommerfeld_coefficient_mJ_per_K2_per_mol_of_atoms": 0.64, "density_g_per_cm3": 12.86, "volume_Å3_per_atom": 19.52, "magnetic_order": "none", "formation_energy_with_spin_orbit_eV_per_atom": 0.068, "band_gap_with_spin_orbit_eV": 0.0, "states_at_fermi_level_with_spin_orbit_per_eV_per_atom": 0.29, "dimensions_of_bonding": 3, "is_polar": true, "nearest_neighbours_Å": {"As–As": 2.44, "Au–As": 2.56, "Au–Au": 2.83}, "neighbours": {"Au1 and Au2": "10 Au at 2.92 to 2.95 Å", "Au3 and Au4": "3 As at 2.56 to 2.81 Å and 5 Au at 2.83 to 3.01 Å", "As1, As2 and As3": "1 As at 2.44 to 2.45 Å and 4 Au at 2.56 to 2.81 Å"}, "lowest_mixture_of_other_formulas": [{"formula": "Au2As3", "space_group": "C2/m", "share_of_atoms": 0.625, "formation_energy_eV_per_atom": -0.048, "structure_is_by_analogy": true}, {"formula": "Au", "share_of_atoms": 0.375}], "energy_above_that_mixture_meV_per_atom": 95}, "structure": {"cell": {"a": 6.806, "b": 5.87, "c": 15.637}, "sites": [["Au", "2a", 0, 0, 0.0009], ["Au", "2a", 0, 0, 0.5], ["Au", "8f", 0.2078, 0.2494, 0.6342], ["Au", "8f", 0.2792, 0.2498, 0.3916], ["As", "4d", 0, 0.2089, 0.2831], ["As", "4e", 0.5, 0.2078, 0.0267], ["As", "4e", 0.5, 0.2084, 0.7408]], "relaxed_in": "r²SCAN", "before_relaxation": {"source": "a calculated one from the Alexandria database", "space_group": "Amm2", "cell": {"a": 6.889, "b": 5.93, "c": 15.759}, "sites": [["Au", "2a", 0, 0, 0], ["Au", "2a", 0, 0, 0.498], ["Au", "8f", 0.2054, 0.2493, 0.6352], ["Au", "8f", 0.2834, 0.25, 0.393], ["As", "4d", 0, 0.2112, 0.2855], ["As", "4e", 0.5, 0.2087, 0.0314], ["As", "4e", 0.5, 0.21, 0.7428]]}}, "notes_on_the_results": {"notes": ["Through their 3 As, Au3 and Au4 each share edges with 2 Au, and corners with 5 Au (Au–As–Au 62 to 162°).", "Started from a learned potential's guess instead, DFT relaxes the crystal into another form, which isn't clearly lower.", "No lower state came from starting with parallel spins.", "Its electrons could fill whole bands, but these overlap the next by at least 0.80 eV."]}, "run_times": {"relaxation_and_ground_state": ["The learned potential PET-MAD, first guess at the structure, which DFT may not use (16 atoms): 16 s on 4 vCPUs (AMD EPYC).", "r²SCAN single point, 4 runs (16 atoms): from 32 s (96 k-points, light settings) to 45 s (120 k-points, light settings) on 4 vCPUs (Intel Xeon), summing to 2.6 min.", "r²SCAN single point, 6 runs (16 atoms): from 19 s (96 k-points, spin-polarised, light settings) to 42 s (120 k-points, spin-polarised, light settings) on 16 vCPUs (Intel Xeon), summing to 3.0 min.", "r²SCAN relaxation, 3 runs (16 atoms): from 19 s (48 k-points, 5 steps) to 24 s (144 k-points, 4 steps) on 16 vCPUs (Intel Xeon), summing to 66 s.", "r²SCAN single point with band energies, 4 runs (16 atoms, 160 k-points): from 23 s (bands at 19 k-points) to 2.1 min (bands at 431 k-points) on 16 vCPUs (Intel Xeon), summing to 4.3 min.", "r²SCAN single point with density of states (16 atoms, 72 k-points, 576-point k-mesh for the density of states): 36 s on 16 vCPUs (Intel Xeon).", "r²SCAN+SOC single point with density of states (16 atoms, 72 k-points, 576-point k-mesh for the density of states): 2.1 min on 16 vCPUs (Intel Xeon).", "Together these used 3.2 vCPU-hours."]}}